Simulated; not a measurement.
{"formula": "Sc6Sn2Sb", "space_group": "P-62m", "property": "magnetic ordering temperature, exchange couplings and magnons", "method": {"name": "r²SCAN linear response, with a classical Monte Carlo", "program": "The DFT code and UppASD 6.0.2"}, "notes": ["The spins are turned slightly, with all the electrons free to relax, and the energy is mapped on E = −Σ J e·e over pairs of unit vectors, so a positive J favours parallel spins.", "The Curie–Weiss temperature is much rougher than an ordering temperature, and can have the wrong sign where couplings compete.", "A coupling's neighbours are the number of such pairs that an atom of its first site has, on average.", "An element's sites are numbered as they come in the structure.", "The values leave out spin–orbit coupling.", "The remaining notes are on the crystal's structure and ground state.", "r²SCAN can give a metal moments that are too large, or that the real one lacks, and can choose the wrong order."], "caution": "Some of these results are doubtful; see the notes after them.", "values": {"curie_temperature_K": 437, "mean_field_temperature_K": 687, "curie_weiss_temperature_K": 673, "model_keeps_the_order": true, "magnon_bandwidth_meV": 760, "spin_wave_stiffness_meV_Å2": 420, "exchange_stiffness_pJ_per_m": 4.5, "mean_spins_with_what_they_induce_μB": {"Sc1": 0.94, "Sc2": 0.96}, "chief_couplings": [{"pair": "Sc1–Sc2", "distance_Å": 3.31, "neighbours": 2, "J_meV": 28.7}, {"pair": "Sc1–Sc2", "distance_Å": 3.46, "neighbours": 4, "J_meV": 30.4}, {"pair": "Sc1–Sc2", "distance_Å": 5.64, "neighbours": 4, "J_meV": 4.2}, {"pair": "Sc1–Sc1", "distance_Å": 3.44, "neighbours": 2, "J_meV": 13.1}, {"pair": "Sc1–Sc1", "distance_Å": 4.17, "neighbours": 2, "J_meV": -2.0}, {"pair": "Sc1–Sc1", "distance_Å": 5.04, "neighbours": 4, "J_meV": 6.9}, {"pair": "Sc1–Sc1", "distance_Å": 5.4, "neighbours": 4, "J_meV": 6.4}, {"pair": "Sc2–Sc2", "distance_Å": 4.05, "neighbours": 4, "J_meV": 1.3}, {"pair": "Sc2–Sc2", "distance_Å": 4.17, "neighbours": 2, "J_meV": -3.0}, {"pair": "Sc2–Sc2", "distance_Å": 5.47, "neighbours": 2, "J_meV": -7.8}]}, "structure": {"cell": {"a": 7.717, "c": 4.169}, "sites": [["Sc", "3f", 0.2573, 0, 0], ["Sc", "3g", 0.5911, 0, 0.5], ["Sn", "2c", "1/3", "2/3", 0], ["Sb", "1b", 0, 0, 0.5]], "relaxed_in": "r²SCAN", "starting_structure": "a calculated one from the Alexandria database"}, "ground_state": {"method": "r²SCAN", "program": "dft", "energy_above_hull_meV_per_atom": 58, "magnetic_order": "ferromagnetic", "kind_of_order_is_decided_in_this_method": false}, "notes_on_the_results": {"notes": ["In this calculation it is a metal. The moments on Sn (0.14 μB) and Sb (0.26 μB) count as induced, and not as spins. Induced moments are by Hirshfeld's partitioning.", "All of one atom's couplings add up to: Sc1 +208, Sc2 +141 meV. The model fades them out between 12 and 24 Å, and each sum is of the faded ones, though the chief couplings are given whole. Couplings that aren't listed change these sums markedly.", "In the model this order is stable against every small turn, so no spiral, canting or other order lies lower.", "Moments this small change their size as they turn, which the model leaves out, so the temperatures may be wrong by a factor of two or more. Couplings that oppose this order cancel 38% of those that favour it. The Monte Carlo's figure is sensitive to errors in that share.", "The magnons are from linear spin-wave theory without anisotropy. The higher magnons would be broadened by the electrons' spin flips. The model holds these small moments at a fixed size, so its magnons may be far off.", "The response is on a k-mesh of 588 points, with a smearing of 0.1 eV.", "A metal's distant couplings converge slowly. In our test on 142 metals of up to 16 atoms, by the force theorem, a k-mesh 1.5 times as fine, with the couplings faded out by 36 Å, changed the mean-field temperature by a median 1%. It changed those stiffnesses and magnon speeds that we would give as values by a median 3%, and one in ten by over 14%, and it reversed the order's stability against small turns in 9 of the metals.", "The remaining notes are on the crystal's structure and ground state.", "The magnetic order is undecided, since the lowest states are too close to rank with confidence."]}, "run_times": {"this_property": ["r²SCAN single point (9 atoms, 112 k-points, spin-polarised, light settings): 21 s on 4 vCPUs (AMD EPYC).", "r²SCAN single point with exchange couplings (9 atoms, 588 k-points, spin-polarised): 24 min on 16 vCPUs (Intel Xeon).", "UppASD, classical Heisenberg Monte Carlo temperature scan with the model's ground state and spin waves (6 spins and 4,890 couplings per cell, supercells of some thousands of spins): 5.6 min on 4 vCPUs (Intel Xeon).", "Together these used 6.9 vCPU-hours."]}}